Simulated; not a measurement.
{"material": "amorphous La₃₂Lu₃₀Al₂₀Hf₁₈ oxide", "nominal_atomic_percent": {"Al": 7.72, "Hf": 6.95, "La": 12.36, "Lu": 11.58, "O": 61.39}, "how_its_cells_were_made": "The learned potential PET-MAD-S 1.6 cooled 6 melts of about 101 atoms (starting temperature 4100 to 4400 K) at 91 to 280 K/ps, with its pressure corrected to DFT's, to 45% of their starting temperature, and then to 300 K in a few ps. VASP, in r²SCAN+rVV10 without spin, then relaxed each glass's atoms and volume at 0 K. Springs kept the hot anions from pairing. So fast a quench leaves more disorder than a real glass has, and the composition may really crystallise or unmix.", "cell": "Number 2 of 6. One cell's values scatter about the glass's.", "atoms_in_the_cell": {"Al": 8, "Hf": 7, "La": 13, "Lu": 11, "O": 62}, "structure": {"method": "A learned potential's quench, last relaxed in r²SCAN+rVV10 by our DFT code.", "cubic_cell_side_angstrom": 11.23, "positions_angstrom": {"Al": [[2.5, 4.33, 9.98], [7.37, 10.96, 4.29], [10.56, 8.07, 1.39], [4.87, 0.19, 1.78], [8.78, 2.68, 9.88], [10.64, 0.96, 1.95], [5.83, 4.67, 6.71], [4.26, 7.5, 6.44]], "Hf": [[10.59, 1.74, 4.82], [5.46, 11.14, 10.18], [8.41, 5.76, 8.38], [4.18, 8.34, 3.08], [2.84, 5.13, 4.71], [2.31, 9.25, 8.84], [0.44, 0.23, 7.45]], "La": [[2.27, 10.79, 4.62], [3.41, 2.37, 7.36], [6.97, 8.32, 1.56], [5.11, 7.55, 9.72], [8.23, 4.13, 4.61], [11.04, 6.7, 10.07], [7.14, 7.89, 5.37], [2.61, 6.34, 1.0], [2.47, 2.93, 2.08], [9.13, 10.22, 10.35], [11.0, 6.21, 3.93], [7.73, 1.26, 7.27], [5.56, 4.0, 10.4]], "Lu": [[1.19, 1.85, 10.27], [5.22, 2.07, 4.25], [8.63, 5.32, 0.93], [10.21, 8.54, 7.27], [10.83, 3.52, 7.73], [4.82, 10.37, 6.94], [10.01, 9.76, 4.26], [1.49, 6.18, 7.33], [7.73, 1.87, 1.7], [1.86, 10.12, 0.67], [5.45, 5.22, 2.55]], "O": [[6.78, 3.5, 2.91], [3.77, 1.06, 2.84], [1.44, 4.57, 3.4], [6.65, 5.84, 0.87], [6.33, 3.13, 5.84], [1.58, 3.96, 0.21], [9.22, 0.35, 1.1], [4.18, 0.8, 5.64], [3.66, 5.64, 10.14], [0.02, 0.17, 3.42], [9.86, 2.34, 2.83], [6.68, 9.62, 10.59], [3.19, 7.52, 7.82], [8.83, 0.59, 4.83], [5.51, 0.72, 8.31], [9.44, 7.95, 5.42], [1.3, 10.91, 9.56], [8.54, 3.53, 8.27], [10.37, 3.68, 5.36], [4.3, 9.76, 9.09], [6.61, 5.85, 9.22], [8.91, 5.63, 3.07], [8.96, 7.7, 8.76], [2.49, 9.3, 2.57], [3.53, 6.39, 3.18], [0.2, 6.54, 1.21], [5.33, 9.87, 2.49], [7.98, 1.09, 9.57], [6.56, 0.8, 3.2], [1.64, 6.7, 5.3], [4.68, 5.86, 5.88], [5.68, 8.23, 7.21], [10.44, 5.79, 7.47], [10.01, 10.46, 8.24], [5.06, 3.92, 8.06], [1.21, 2.01, 8.1], [5.97, 1.09, 0.61], [3.24, 2.74, 9.78], [2.33, 8.34, 10.65], [0.08, 10.07, 5.94], [7.96, 3.31, 0.09], [6.72, 10.56, 5.88], [9.02, 7.6, 0.68], [4.2, 4.26, 1.15], [9.36, 5.27, 10.12], [10.87, 8.38, 3.04], [4.05, 8.76, 5.16], [2.44, 10.53, 7.16], [4.07, 3.77, 3.88], [7.38, 5.59, 6.48], [1.17, 4.83, 8.97], [4.6, 7.65, 1.1], [10.14, 1.54, 6.87], [1.18, 1.36, 5.54], [3.87, 10.99, 0.29], [10.49, 2.47, 9.81], [7.96, 9.47, 3.58], [2.29, 4.3, 6.46], [0.93, 1.0, 1.03], [11.07, 9.31, 0.28], [0.72, 8.06, 8.3], [6.06, 7.22, 3.47]]}}, "density": {"method": "The volume that VASP's r²SCAN+rVV10 gave after the learned potential's quench.", "known_error": "It was 4% from the measured density (root mean square) in 45 oxide glasses and dense films.", "g_per_cm3": 7.25}, "thermal_conductivity": {"method": "Calculated by the harmonic theory of Allen and Feldman, in r²SCAN+rVV10 without spin, by our plane-wave PAW DFT code. That relaxed the cell's atoms again at its volume, to 0.003 eV/Å, and found its force constants by perturbation theory, at 500 eV and Γ. They were interpolated to 4×4×4 wavevectors, with the long-ranged forces of the Born charges. A mode's diffusivity sums its couplings to the others by the heat flux, and we gave that sum's delta function a Gaussian's standard deviation of 1 meV, which is four spacings of the lower half of the modes. The modes have Bose–Einstein statistics, and the structure is frozen at every temperature. Anharmonicity, the long free paths of sound waves, any electrons' heat and a film's interfaces are left out.", "known_error": "It usually reads low, and it failed its check on films. For about 55 bulk oxide glasses at room temperature, it gave a median 0.8 of the measured value, and 0.65 to 1.1 for eight in ten. About a quarter of those were measured as diffusivities, which we multiplied by our own heat capacities. For 19 oxide and nitride films the median was 0.8 too, but that range was 0.5 to 1.6, and it predicted the changes between one laboratory's films no better than assuming none. In–Zn and In–Ga–Zn oxides read 0.45 to 0.75, and no oxide of Hf or Zr could be checked. Other temperatures are nearly unchecked, and the cold values can be much lower still, as Si₃N₄'s was at 100 K.", "at_300_k_w_per_m_k": 0.705, "along_x_y_and_z_at_300_k_w_per_m_k": [0.708, 0.656, 0.75], "by_temperature_w_per_m_k": {"100 K": 0.372, "150 K": 0.501, "200 K": 0.595, "250 K": 0.659, "300 K": 0.705, "400 K": 0.759, "500 K": 0.789, "600 K": 0.807}}, "dielectric_response": {"method": "Perturbation theory in r²SCAN+rVV10 by our DFT code, on a shifted 2×2×2 mesh, with the ions' part from the harmonic modes at Γ. One soft mode can dominate that part in a cell.", "known_error": "These weren't themselves checked against measurements. In 356 oxide cells both constants were a median 2% above those of a method in VASP, whose static constant erred by about 25% against measured oxides. That one was 1.6 to 1.8 times too high for five of nine films with much La or Zr, and only 0.4 to 0.6 of the four highest measured constants, those of Nb₂O₅, SrTa₂O₆, LaLuO₃ and a bismuth borate.", "electronic_dielectric_constant": 3.95, "static_dielectric_constant": 19.8, "mean_born_charges_e": {"Al": 2.71, "Hf": 4.72, "La": 4.1, "Lu": 3.6, "O": -2.38}}, "notes_on_the_results": {"remarks": ["1 of the 6 melts showed Bragg peaks at first, and ended amorphous only when cooled again, faster."]}, "run_times": ["r²SCAN+rVV10 relaxation, perturbation theory with a field and Allen–Feldman sums in our DFT code (101 atoms): 888 s on 16 vCPUs (AMD EPYC)."]}